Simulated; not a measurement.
{"formula": "FePtO4", "space_group": "Cmmm", "property": "plasma frequency and Fermi velocity", "method": {"name": "r²SCAN+U (U = 2.5 eV on Fe)", "program": "The DFT code and BoltzTraP2 26.3.1", "known_error": "In our tests on 28 metals, its plasma frequencies missed the measured ones by 13% in the median and were mostly too high, most of all in the magnets Fe and FeSn, at 1.7 and 2.6 times the measured."}, "notes": ["BoltzTraP2 interpolated the bands from 256 irreducible k-points. The sums over the Fermi surface are at 300 K, without spin–orbit coupling. The plasma frequency is Drude's, unscreened. All electrons are taken to have one mean free path λ, which isn't calculated. Correlations that make electrons heavier are left out.", "These figures depend on the U, and this method can leave a real Mott insulator metallic.", "These are the figures of the magnetic order that is given, and can change much with that order.", "The remaining notes are on the crystal's structure and ground state.", "r²SCAN+U can choose the wrong magnetic order, or give one to a crystal that really has none."], "caution": "The crystal's structure or ground state is in some doubt; see the notes after the results.", "structure": {"cell": {"a": 6.368, "b": 6.589, "c": 3.065}, "sites": [["Fe", "2a", 0, 0, 0], ["Pt", "2c", 0.5, 0, 0.5], ["O", "4h", 0.1928, 0, 0.5], ["O", "4i", 0, 0.3096, 0]], "relaxed_in": "r²SCAN+U (U = 2.5 eV on Fe)", "starting_structure": "a calculated one, made by putting other elements into a structure from the Materials Project or the Crystallography Open Database and relaxing it with the learned potential PET-OMat"}, "values": {"plasma_frequency_eV": 2.39, "rms_fermi_velocity_1e5_m_per_s": 2.42, "resistivity_times_mean_free_path_1e-16_ohm_m2": 22.3, "lowest_plasma_frequency_eV": 1.51, "highest_plasma_frequency_eV": 2.77, "resistivity_times_mean_free_path_along_best_axis_1e-16_ohm_m2": 17.1, "resistivity_times_mean_free_path_along_worst_axis_1e-16_ohm_m2": 47.5}, "ground_state": {"method": "r²SCAN+U", "program": "dft", "energy_above_hull_meV_per_atom": 21, "magnetic_order": "antiferromagnetic"}, "notes_on_the_results": {"notes": ["The plasma frequency is 2.77 eV along a, 2.69 along c and 1.51 along b, with a root mean square of 2.39. On their own k-mesh, these sums have 0.40 states per eV and atom at the Fermi level.", "The resistivity times λ is 17.1 × 10⁻¹⁶ Ω m² along a, 18.1 along c and 47.5 along b, with a harmonic mean of 22.3.", "The remaining notes are on the crystal's structure and ground state.", "The crystal comes out as a metal with its U, which suits insulators: a U favours moments, and an order of charges or orbitals that would open a gap can be missed."]}, "run_times": {"this_property": ["r²SCAN+U single point with band energies, 3 runs (12 atoms, 720 k-points, spin-polarised): from 16 s (bands at 256 k-points) to 23 s (bands at 320 k-points) on 16 vCPUs (AMD EPYC), summing to 57 s.", "BoltzTraP2, band interpolation and Boltzmann transport, 2 runs (12 atoms, 6 bands): 3 s (108 irreducible k-points) and 3 s (256 irreducible k-points) on 4 vCPUs (AMD EPYC).", "Together these used 16 vCPU-minutes."]}}